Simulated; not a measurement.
{"formula": "TiPtZn", "space_group": "P-3m1", "property": "Bader charges", "method": {"name": "r²SCAN, with Bader's analysis of the density", "program": "our DFT code", "known_error": "In our tests on over 100 crystals, our DFT code's and VASP's mean charges of an element differed by 0.01 e in the median, and by about 0.3 e at most, in perchlorates, where our DFT code's match a calculation with all the electrons."}, "notes": ["Sites are numbered by element in the order of the structure's list, and are given only where an element's atoms differ by 0.05 e or more.", "A Bader charge is not an oxidation state: in a salt it's usually smaller, and in an alloy it also counts how the atoms share the space.", "Our own script averages the atoms' charges, and gives any maximum of the density on a bond between two like atoms of a non-metal or metalloid to those atoms.", "Electrons between the atoms, as in an electride, count as an atom's unless the density has a maximum there.", "The values leave out spin–orbit coupling."], "values": {"mean_charges_e": {"Ti": 1.55, "Pt": -1.65, "Zn": 0.11}, "charges_of_unlike_sites_e": {"Zn1": 0.04, "Zn2": 0.17}, "mean_basin_volumes_Å3": {"Ti": 9.4, "Pt": 23.0, "Zn": 13.3}}, "structure": {"cell": {"a": 4.42, "c": 5.405}, "sites": [["Ti", "2d", "1/3", "2/3", 0.21], ["Pt", "2d", "1/3", "2/3", 0.7345], ["Zn", "1a", 0, 0, 0], ["Zn", "1b", 0, 0, 0.5]], "relaxed_in": "r²SCAN", "starting_structure": "a calculated one from the Open Quantum Materials Database"}, "ground_state": {"method": "r²SCAN", "program": "our DFT code", "energy_above_hull_meV_per_atom": 10, "magnetic_order": "none"}, "notes_on_the_results": {"notes": ["The remaining notes are on the crystal's structure and ground state.", "The crystal lies 10 meV per atom above another structure of this formula, one built by analogy with a form of TiNiZn, in space group Cmcm."]}, "run_times": {"this_property": ["Our DFT code, r²SCAN single point with Bader charges (6 atoms, 972 k-points): 15 s on 4 vCPUs (AMD EPYC)."]}}